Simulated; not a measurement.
{"material": "amorphous SiO₂/largely crystalline HfO₂ with an oxide layer of 50% Be and 50% P, at 3.6×10¹⁴ cations/cm²", "family": "thinner and thicker dipole layers between amorphous silica and largely crystalline hafnia", "design": {"dopant": "P", "codopant": "Be", "share": 50, "cations": 4}, "added_cations_1e14_per_cm2": {"Be": 1.81, "P": 1.81}, "method": "Learned potentials made this structure. NEP89 quenched the two films, and PET-MAD relaxed them, and then, with every mass set to 25 u, melted the middle of the stack at 5000 K, held it at 3200 K for 4.5 ps, cooled it to 1400 K in 9 ps and then to 100 K, and relaxed it. r²SCAN at 500 eV (PAW, Γ point, dipole correction) then relaxed it for up to 12 steps, towards 0.12 eV/Å. Atoms tagged 0 stayed where the potentials put them, and those tagged 2 moved as one body. The undoped stacks' and crystalline oxides' values were calculated beforehand in the DFT code, with the same PAW files. A threshold shift is the vacuum step of a blank, which is the same stack with a layer of HfO₂, less this stack's. In trials with P alone, at eight cations a cell, no chain of bonds joined the silica to the hafnia in 3 of 16 cells. The shift of such a cell is that of two separate faces with the oxide between them, and not of a bonded gate stack. The blank's layer has as many cations as this one. What HSE06 adds to the blank is taken from a blank with eight. No cell was tested for whether bonds still join the silica to the hafnia.", "check_against_measurements": "At this dose the method failed its check. With La, Al and Y, mean shifts from the blank were 0.165 V off, where predicting no shift gives 0.166, though the three came out in the measured order. From the stack with no layer, which wasn't the check's zero, they were 0.05 V off. The measured values were interpolated or scaled from other doses, and the other elements and quantities are unchecked at this one. No measured shift was compared for Be. No measured shift was compared for P.", "limits": "There is no silicon channel, gate metal or fixed charge, and the layer was put at the interface by hand. The potentials have no explicit long-range electrostatics. PET-MAD's energies favour large dipoles more than r²SCAN's do, so it probably exaggerates differences between layers. The slab's free faces can set its gap. The melt's height is fixed by an assumed volume for each oxide, which the added thickness mostly repeats.", "note": "This is one small glass. Its step scatters from glass to glass by 0.6 to 1.2 V, depending on the layer, so only the mean of many is a prediction. A state's shares are as the DFT code divides it among the atoms, and another division would give other shares.", "zero_of_the_shifts": "The blank only adds HfO₂ to HfO₂, which should shift nothing, yet its vacuum step lies 0.21 ± 0.05 V from that of the stack with no layer, for an unknown cause. So the zero of these shifts is unsure by about that much, and those from the blank were mostly more negative than the measured ones. This layer's mean shift is negative from the blank and positive from the stack with no layer, so the calculation doesn't show which way it moves a threshold.", "threshold_shift_of_all_cells_V": {"mean": -0.17, "standard_error": 0.089, "cells": 127, "mean_from_the_stack_with_no_layer": 0.041}, "r2SCAN": {"vacuum_step_hafnia_less_silica_eV": -2.178, "slab_gap_eV": 3.64, "highest_filled_state_shares": {"O": 0.95, "Si": 0.02, "Hf": 0.01, "Be": 0.02, "P": 0.0}, "lowest_empty_state_shares": {"O": 0.41, "Si": 0.0, "Hf": 0.58, "Be": 0.0, "P": 0.0}, "threshold_shift_V": 0.325, "largest_force_left_eV_per_angstrom": 0.113, "dopants": {"Be": {"effective_coordination_number": 2.62, "oxygen_bond_angstrom": 1.524, "share_of_its_oxygens_on_Si": 0.8, "share_of_its_oxygens_on_Hf": 0.6}, "P": {"effective_coordination_number": 3.93, "oxygen_bond_angstrom": 1.527, "share_of_its_oxygens_on_Si": 0.14, "share_of_its_oxygens_on_Hf": 0.71}}, "Si_O_Si_bridges": 41, "oxygens_on_one_Si": 14, "O_O_bonds": 0}, "structure_from_the_learned_potentials": {"cell_angstrom": [10.5, 10.5, 28.0], "elements": "O O O O Si O Si O O O O O Si O O Si Si Si O Si Si O O O Si O Si O O Si O O O Si O O O O O Si Si O O Si O O O O O Si Si O O O O O O Si Si O Si O O O Si Si O O Si O O Si O O Hf Hf O O O O O O O O O Hf Hf O Hf O Hf Hf Hf Hf O O Hf O Hf O O O O O O O O Hf Hf O Hf Hf Hf O O O Hf O O O O O O Hf O Hf O O O O O O Hf Hf O O O Hf O O O O Hf Hf O O Be Be P O O P O O O", "tags": "10110000110111101011100100001110110111110001000101110100000011100101001011211212112221121211122221221211121222221122222121121111121221211112221211111111111", "positions_angstrom": [[4.094, 8.862, 9.537], [8.443, 6.073, 7.934], [2.54, 4.584, 11.814], [5.804, 1.264, 13.984], [9.724, 2.888, 8.415], [2.887, 0.908, 8.12], [4.263, 3.494, 7.087], [10.034, 6.24, 5.924], [0.863, 9.372, 10.15], [0.092, 0.417, 12.175], [4.219, 4.968, 6.42], [9.588, 6.478, 10.4], [3.506, 1.793, 9.345], [5.029, 6.716, 10.687], [9.403, 5.941, 13.057], [7.697, 0.242, 5.945], [0.06, 1.868, 12.852], [8.454, 5.959, 6.3], [4.666, 0.919, 10.02], [2.838, 3.058, 11.907], [6.649, 8.022, 15.563], [3.634, 6.554, 8.282], [2.22, 6.694, 6.118], [10.299, 1.816, 14.478], [1.938, 1.7, 7.033], [7.77, 4.581, 5.71], [6.352, 8.117, 6.204], [4.83, 7.526, 6.06], [7.92, 4.451, 10.371], [5.097, 9.885, 10.316], [6.94, 2.332, 11.649], [3.028, 2.708, 6.331], [8.917, 8.847, 9.13], [8.889, 5.429, 9.404], [8.655, 2.882, 7.228], [8.976, 2.122, 9.692], [7.946, 7.747, 16.501], [5.402, 7.583, 16.508], [2.522, 2.188, 10.579], [8.302, 2.947, 10.954], [7.491, 9.409, 8.588], [9.236, 10.458, 5.501], [0.541, 7.594, 8.019], [0.573, 9.442, 11.726], [6.641, 9.567, 5.472], [3.904, 3.24, 8.68], [10.012, 4.357, 9.05], [6.642, 9.847, 9.848], [6.643, 8.289, 7.787], [3.784, 7.242, 9.774], [5.913, 2.538, 12.932], [3.894, 7.531, 13.239], [7.672, 0.173, 7.579], [9.987, 8.367, 12.107], [0.144, 10.117, 7.786], [0.609, 8.67, 5.617], [5.844, 3.1, 6.916], [0.024, 8.908, 8.867], [0.727, 7.261, 6.418], [7.322, 1.73, 5.393], [9.114, 7.023, 11.87], [1.327, 4.561, 14.829], [1.65, 2.431, 12.962], [1.306, 0.767, 5.861], [0.179, 10.134, 6.156], [6.484, 0.731, 15.36], [0.671, 2.4, 7.834], [6.758, 9.658, 15.27], [3.73, 6.478, 6.685], [7.495, 7.1, 5.658], [5.211, 9.474, 11.871], [7.357, 3.101, 6.299], [10.361, 8.858, 18.749], [2.462, 0.944, 18.357], [7.36, 7.15, 22.179], [6.066, 3.646, 18.401], [7.6, 7.439, 11.685], [8.508, 1.9, 22.607], [4.347, 2.767, 12.488], [8.834, 3.651, 20.794], [10.067, 1.954, 18.983], [9.625, 0.165, 16.704], [3.258, 5.396, 22.605], [0.86, 3.647, 20.601], [0.821, 8.899, 22.56], [0.502, 0.279, 18.352], [1.768, 2.726, 15.167], [8.51, 8.898, 22.607], [7.504, 3.765, 15.548], [6.109, 3.652, 20.595], [9.717, 8.567, 16.516], [9.895, 3.786, 17.925], [4.716, 7.184, 18.238], [7.361, 3.65, 22.181], [3.264, 8.903, 22.604], [6.068, 8.901, 22.548], [4.7, 8.902, 21.074], [7.868, 1.689, 15.426], [9.952, 8.9, 21.085], [3.263, 1.9, 22.603], [5.785, 1.065, 16.792], [3.58, 3.65, 20.786], [6.524, 7.269, 14.176], [1.649, 4.742, 18.21], [1.575, 6.753, 13.199], [3.584, 7.15, 20.794], [2.379, 8.48, 14.88], [4.7, 1.902, 21.074], [7.363, 0.149, 22.18], [0.819, 1.901, 22.562], [9.951, 1.901, 21.086], [2.113, 3.648, 22.184], [4.421, 0.292, 18.044], [9.852, 5.444, 18.987], [8.833, 7.153, 20.789], [6.063, 5.401, 22.551], [2.113, 7.15, 22.185], [6.11, 7.148, 20.593], [0.862, 7.153, 20.6], [5.979, 4.349, 16.579], [3.583, 0.153, 20.787], [7.952, 3.303, 17.836], [1.353, 9.532, 16.78], [2.118, 0.15, 22.186], [4.922, 5.26, 18.914], [1.055, 6.666, 18.506], [9.495, 2.841, 12.123], [0.223, 6.784, 16.753], [4.63, 2.239, 18.854], [0.816, 5.404, 22.552], [6.597, 3.736, 13.795], [8.506, 5.403, 22.604], [4.697, 5.4, 21.076], [5.774, 7.634, 12.298], [6.067, 1.903, 22.548], [10.141, 8.085, 14.732], [0.853, 2.555, 16.975], [2.617, 3.042, 18.165], [4.824, 9.068, 18.94], [8.836, 0.15, 20.795], [0.862, 0.149, 20.605], [6.111, 0.149, 20.594], [10.483, 6.048, 14.714], [9.947, 5.403, 21.08], [3.783, 9.845, 16.397], [3.336, 2.98, 16.404], [2.18, 6.005, 11.711], [9.355, 1.153, 15.559], [2.49, 7.971, 13.389], [2.008, 9.165, 12.53], [2.443, 7.003, 10.638], [2.418, 9.812, 15.725], [2.84, 7.277, 17.998], [2.195, 0.559, 14.927], [9.287, 4.598, 15.919]]}, "structure_after_r2SCAN": {"cell_angstrom": [10.5, 10.5, 28.0], "elements": "O O O O Si O Si O O O O O Si O O Si Si Si O Si Si O O O Si O Si O O Si O O O Si O O O O O Si Si O O Si O O O O O Si Si O O O O O O Si Si O Si O O O Si Si O O Si O O Si O O Hf Hf O O O O O O O O O Hf Hf O Hf O Hf Hf Hf Hf O O Hf O Hf O O O O O O O O Hf Hf O Hf Hf Hf O O O Hf O O O O O O Hf O Hf O O O O O O Hf Hf O O O Hf O O O O Hf Hf O O Be Be P O O P O O O", "tags": "10110000110111101011100100001110110111110001000101110100000011100101001011211212112221121211122221221211121222221122222121121111121221211112221211111111111", "positions_angstrom": [[4.108, 8.882, 9.503], [8.443, 6.073, 7.934], [2.26, 4.712, 11.665], [5.559, 1.496, 13.868], [9.724, 2.888, 8.415], [2.887, 0.908, 8.12], [4.263, 3.494, 7.087], [10.034, 6.24, 5.924], [0.83, 9.462, 10.132], [-0.066, 0.544, 12.109], [4.219, 4.968, 6.42], [9.554, 6.492, 10.393], [3.458, 1.814, 9.346], [4.882, 6.694, 10.732], [9.226, 6.09, 13.005], [7.697, 0.242, 5.945], [-0.102, 2.005, 12.763], [8.454, 5.959, 6.3], [4.58, 0.949, 10.092], [2.645, 3.208, 11.776], [6.444, 8.269, 15.492], [3.634, 6.554, 8.282], [2.22, 6.694, 6.118], [10.106, 1.998, 14.38], [1.938, 1.7, 7.033], [7.77, 4.581, 5.71], [6.352, 8.117, 6.204], [4.83, 7.526, 6.06], [7.828, 4.502, 10.262], [5.079, 9.921, 10.296], [6.778, 2.443, 11.551], [3.028, 2.708, 6.331], [8.913, 8.845, 9.136], [8.884, 5.438, 9.378], [8.655, 2.882, 7.228], [8.909, 2.146, 9.67], [7.68, 8.051, 16.52], [5.136, 7.857, 16.355], [2.392, 2.253, 10.5], [8.166, 3.006, 10.865], [7.491, 9.409, 8.588], [9.236, 10.458, 5.501], [0.541, 7.594, 8.019], [0.44, 9.574, 11.678], [6.641, 9.567, 5.472], [3.904, 3.24, 8.68], [10.012, 4.357, 9.05], [6.618, 9.914, 9.813], [6.643, 8.289, 7.787], [3.723, 7.285, 9.749], [5.722, 2.736, 12.786], [3.766, 7.706, 13.24], [7.672, 0.173, 7.579], [9.844, 8.49, 12.012], [0.144, 10.117, 7.786], [0.609, 8.67, 5.617], [5.844, 3.1, 6.916], [0.024, 8.908, 8.867], [0.727, 7.261, 6.418], [7.322, 1.73, 5.393], [8.982, 7.135, 11.78], [1.129, 4.762, 14.748], [1.471, 2.592, 12.857], [1.306, 0.767, 5.861], [0.179, 10.134, 6.156], [6.253, 0.972, 15.236], [0.671, 2.4, 7.834], [6.53, 9.894, 15.133], [3.73, 6.478, 6.685], [7.495, 7.1, 5.658], [5.198, 9.494, 11.848], [7.357, 3.101, 6.299], [10.1, 9.131, 18.608], [2.2, 1.191, 18.224], [7.05, 7.424, 22.018], [5.785, 3.908, 18.219], [7.467, 7.515, 11.549], [8.198, 2.174, 22.446], [4.168, 3.009, 12.346], [8.524, 3.925, 20.633], [9.776, 2.226, 18.83], [9.355, 0.427, 16.568], [2.948, 5.67, 22.444], [0.55, 3.921, 20.44], [0.511, 9.173, 22.399], [0.231, 0.563, 18.196], [1.558, 2.932, 15.046], [8.199, 9.172, 22.446], [7.258, 4.042, 15.398], [5.798, 3.926, 20.433], [9.466, 8.838, 16.385], [9.645, 4.056, 17.764], [4.447, 7.442, 18.077], [7.05, 3.924, 22.02], [2.954, 9.177, 22.442], [5.757, 9.175, 22.387], [4.39, 9.176, 20.913], [7.625, 1.95, 15.288], [9.641, 9.174, 20.924], [2.953, 2.174, 22.442], [5.545, 1.312, 16.666], [3.269, 3.924, 20.625], [6.461, 7.402, 14.162], [1.337, 4.986, 18.06], [1.434, 6.916, 13.136], [3.274, 7.424, 20.633], [2.162, 8.649, 14.825], [4.389, 2.176, 20.912], [7.053, 0.423, 22.019], [0.509, 2.175, 22.401], [9.641, 2.175, 20.925], [1.803, 3.922, 22.023], [4.164, 0.557, 17.922], [9.562, 5.713, 18.834], [8.522, 7.427, 20.628], [5.753, 5.675, 22.39], [1.803, 7.424, 22.024], [5.8, 7.422, 20.431], [0.552, 7.427, 20.439], [5.693, 4.589, 16.394], [3.273, 0.427, 20.626], [7.677, 3.6, 17.672], [1.091, 9.785, 16.643], [1.808, 0.424, 22.024], [4.647, 5.517, 18.748], [0.778, 6.927, 18.37], [9.324, 2.971, 12.057], [-0.044, 7.042, 16.627], [4.347, 2.506, 18.715], [0.505, 5.678, 22.391], [6.395, 3.956, 13.631], [8.195, 5.677, 22.442], [4.387, 5.674, 20.915], [5.67, 7.65, 12.282], [5.757, 2.177, 22.386], [9.865, 8.31, 14.61], [0.609, 2.777, 16.844], [2.339, 3.298, 18.04], [4.511, 9.316, 18.8], [8.526, 0.424, 20.633], [0.552, 0.423, 20.444], [5.801, 0.423, 20.433], [10.306, 6.27, 14.628], [9.637, 5.677, 20.918], [3.532, 10.077, 16.306], [3.103, 3.208, 16.303], [1.99, 6.153, 11.604], [9.102, 1.405, 15.424], [2.355, 8.127, 13.341], [1.874, 9.319, 12.487], [2.338, 7.147, 10.561], [2.182, 10.021, 15.608], [2.575, 7.479, 17.837], [1.986, 0.743, 14.769], [9.069, 4.837, 15.791]]}, "run_times": ["melt and quench of 2 cells with the learned potential PET-MAD, 64 runs (155 atoms): 3,953 to 5,178 s each on 4 vCPUs (AMD EPYC).", "r²SCAN relaxation, 128 runs (155 atoms): 99 to 904 s each on 16 vCPUs (AMD EPYC, Intel Xeon).", "HSE06 single point, 3 runs (155 atoms): 358 to 512 s each on 16 vCPUs (AMD EPYC)."]}